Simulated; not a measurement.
{"material": "Two layers of MgI₂, antiparallel", "series": ["One layer on MgI₂, antiparallel, on a common lattice: the upper layer changes", "MgI₂ on one layer, antiparallel, on a common lattice: the lower layer changes", "Bilayers of one compound, octahedral (T), in which one layer is the mirror image of the other: the compound changes"], "method": "Plane-wave PAW DFT in VASP, with static nuclei and a dipole correction, for a free-standing stack. It's relaxed in r²SCAN+rVV10 at 380 eV and 9×9 k-points, and again in each of rev-vdW-DF2, optB86b-vdW and LDA, on that method's own lattice. The lattice is the lone layer's. HSE06-D3(BJ) gives single points on the r²SCAN+rVV10 structures, at 350 eV and 6×6 k-points. Levels are generalised Kohn–Sham ones, on the mesh and the lines of symmetry, or for HSE06 on its mesh and at the main method's edges and valleys. Spin–orbit coupling is left out unless it's named, and starts with spin were tried in r²SCAN+rVV10. Each layer's type of structure is assumed, and it may never have been made in that form. The whole upper layer is shifted along the cell's long diagonal, and at each shift only its mean place in the plane is held. Each stacking keeps its symmetry, which in the hollows is threefold. Barriers and stresses are read from a Fourier series through those energies and slopes. Real bilayers switch by moving their walls, so the barrier gives no coercive field. The FFT grids are set by hand, so that compared runs share them, and VASP warns wherever one is under its accurate size.", "definitions": "In the eclipsed stacking the facing anions lie over each other, and the hollow ones are a third and two thirds of the cell's long diagonal from it. A stacking's letters are its planes' sites from the bottom, with capitals for the anions and a space between layers. Two layers are parallel if the sites run the same way from the first plane of each to its second. The binding energy is against the layers alone on the same lattice, per area of one interface, and a spacing is between the facing planes of atoms. The potential's step is the electrostatic potential in the vacuum above less that below, and so is positive where the dipole points up. An electron's vacuum level is that much higher below than above. The polarisation is the dipole per area, which is ε₀ times the step. The moved electrons are those that cross the middle of a gap as the layers are put together.", "known_errors": ["Against measurements, r²SCAN+rVV10's mean absolute error, as a share of their mean, is 16% for the steps of BN's and four dichalcogenides' parallel stacks of 2 to 6 layers (chiefly Wang et al., arXiv:2108.07659, and Cao et al., arXiv:2407.20303; 14 values, mostly too low; 18% in changes between like cases, with 13 of 16 the right way; mark met); 2.8% for a BN bilayer's steps up to 1.7 GPa (arXiv:2609.30491; 5 values, mostly too high; 13% in changes between like cases, with 10 of 10 the right way; mark met); 6% for the splittings at K between the layers of WSe₂ (2 values; 36% in changes between like cases, with 1 of 1 the right way; mark met); 7% for bilayers' shear modes (10 values, mostly too low; 29% in changes between like cases, with 4 of 4 the right way; mark met); 6% for their breathing modes (7 values, mostly too low; 48% in changes between like cases, with 5 of 5 the right way; mark met); 51% for a shear wall's width in WS₂ (Weston et al., arXiv:1911.12664, who don't define it; 1 value, too high; mark missed); 0.3% for hexagonal layers' lattice constants, against their bulk crystals' (11 values, mostly too high; 2.2% in changes between like cases, with 53 of 53 the right way; mark met); 1.6% for the distances between layers' middles, against their bulk crystals' (13 values, mostly too high; 3.4% in changes between like cases, with 67 of 67 the right way; mark met). The marks are our own, and were set beforehand.", "Barriers and binding energies weren't checked against measurements. In an early sample of these bilayers, the bridge's energy differs from the RPA's by 6% (40 cases, and 30% at worst) in r²SCAN+rVV10, and by 77% (40 cases, mostly above, and 124% at worst) in HSE06-D3(BJ). Neither the RPA nor HSE06-D3(BJ) has its own spacings, on which that energy depends steeply.", "The LDA has no long-range dispersion. Its binding energies in an early sample of bilayers differ from r²SCAN+rVV10's by 34% (144 cases, mostly below, and 50% at worst).", "In an early sample, Quantum ESPRESSO differs from VASP by 7% (47 cases, mostly below, and at worst −9.9 against +1.9 mV) in the step, and 11% (56 cases, mostly below, and 18% at worst) in the bridge's energy. Each such percentage is the sum of the differences' sizes over the sum of the values'. A later case can differ by more than the sample's worst.", "A Janus layer's own step differs between the codes through Quantum ESPRESSO's potentials, which were made for PBE. In one MoSSe layer its step is 11% under VASP's with PseudoDojo's and 5% over with SG15's, while harder potentials move VASP's by under 2%.", "Band edges and gaps weren't checked against measurements. These methods' gaps, HSE06's included, are usually under a free layer's quasiparticle gap."], "layers_from_the_bottom": [{"layer": "MgI₂", "structure": "octahedral (T)", "r²SCAN+rVV10": {"own_lattice_constant_A": 4.153, "strain_percent": 0.0, "size_of_its_own_step_V": 0.0}}], "symmetry": "The two hollow stackings are each other's mirror images, with the same energy and opposite dipoles. So only the first is listed, and the bridge and the eclipsed stacking have no vertical dipole.", "lattice_constant_A": {"r²SCAN+rVV10": 4.153, "rev-vdW-DF2": 4.154, "optB86b-vdW": 4.146, "LDA": 4.072}, "binding_energy_in_the_lower_hollow_meV_per_A2": {"r²SCAN+rVV10": 10.97, "LDA": 7.27}, "stackings": {"first hollow": {"sites": "AbC AcB", "spacing_A": {"r²SCAN+rVV10": 3.577, "rev-vdW-DF2": 3.509, "optB86b-vdW": 3.512, "LDA": 3.386}, "potential's_step_mV": {"r²SCAN+rVV10": 4.0, "rev-vdW-DF2": 8.2, "optB86b-vdW": 7.6, "LDA": 8.0, "HSE06-D3(BJ)": 4.7}, "upward_force_left_on_the_upper_layer_eV_per_A_per_cell": {"HSE06-D3(BJ)": -0.068}, "electrons_moved_up_1e12_per_cm2": {"r²SCAN+rVV10": [-0.09]}, "rise_of_the_mean_potential_at_the_atoms_between_the_layers_mV": {"r²SCAN+rVV10": 3.6, "rev-vdW-DF2": 7.2, "rev-vdW-DF2 with spin–orbit coupling": 7.5, "optB86b-vdW": 6.7, "LDA": 7.7, "HSE06": 4.2}, "shear_mode_of_rigid_layers_per_cm": {"r²SCAN+rVV10": 12.2, "rev-vdW-DF2": 12.7, "optB86b-vdW": 12.8, "LDA": 13.3}, "breathing_mode_of_rigid_layers_per_cm": {"r²SCAN+rVV10": 25.1, "rev-vdW-DF2": 25.9, "optB86b-vdW": 25.9, "LDA": 26.4}, "gap_eV": {"r²SCAN+rVV10": 4.13, "rev-vdW-DF2": 3.503, "rev-vdW-DF2 with spin–orbit coupling": 3.151, "optB86b-vdW": 3.551, "LDA": 3.384, "HSE06": 4.488}, "valence_and_conduction_edges_against_the_vacuum_above_eV": {"r²SCAN+rVV10": [-6.71, -2.58], "rev-vdW-DF2": [-6.523, -3.02], "rev-vdW-DF2 with spin–orbit coupling": [-6.161, -3.01], "optB86b-vdW": [-6.48, -2.929], "LDA": [-6.432, -3.048], "HSE06": [-7.03, -2.542]}, "their_places": {"r²SCAN+rVV10": ["Γ, with 53% and 47% on the layers from the bottom", "M, with 37% and 63% on the layers from the bottom"], "rev-vdW-DF2 with spin–orbit coupling": ["Γ, with 55% and 45% on the layers from the bottom", "M, with 36% and 64% on the layers from the bottom"], "HSE06": ["Γ, with 53% and 47% on the layers from the bottom", "M, with 40% and 60% on the layers from the bottom"]}}, "bridge": {"sites": "midway between the hollows", "energy_over_the_first_hollow_meV_per_cell": {"r²SCAN+rVV10": 13.4, "LDA": 14.48, "HSE06-D3(BJ)": 20.77}, "spacing_A": {"r²SCAN+rVV10": 3.708, "LDA": 3.525}, "upward_force_left_on_the_upper_layer_eV_per_A_per_cell": {"HSE06-D3(BJ)": -0.067}}, "eclipsed": {"sites": "AbC CbA", "energy_over_the_first_hollow_meV_per_cell": {"r²SCAN+rVV10": 63.0, "LDA": 56.35, "HSE06-D3(BJ)": 95.13}, "spacing_A": {"r²SCAN+rVV10": 4.257, "rev-vdW-DF2": 4.17, "optB86b-vdW": 4.159, "LDA": 4.109}, "upward_force_left_on_the_upper_layer_eV_per_A_per_cell": {"HSE06-D3(BJ)": -0.056}}}, "sliding_between_the_hollows": {"change_in_the_step_from_the_first_to_the_second_mV": {"r²SCAN+rVV10": -8.0, "rev-vdW-DF2": -16.3, "optB86b-vdW": -15.1, "LDA": -16.0, "HSE06-D3(BJ)": -9.3}, "half_the_change_in_polarisation_pC_per_m": {"r²SCAN+rVV10": 0.036, "rev-vdW-DF2": 0.072, "optB86b-vdW": 0.067, "LDA": 0.071, "HSE06-D3(BJ)": 0.041}, "methods_agree_on_that_change's_sign": "yes", "barrier_from_the_lower_hollow_meV_per_cell": {"r²SCAN+rVV10": 13.4, "LDA": 14.48}, "barrier_from_the_lower_hollow_meV_per_A2": {"r²SCAN+rVV10": 0.897, "LDA": 1.008}, "largest_shear_stress_out_of_the_lower_hollow_MPa": {"r²SCAN+rVV10": 188.0, "LDA": 221.0}}, "lone_wall_between_opposite_domains": {"model": "These are worked out from each method's sliding curve and the layer's stiffness, by the continuum Frenkel–Kontorova model of two flat sheets that share the strain, and not from a cell with a wall in it. A shear wall runs along the slip, and a tensile one across it. The width is the slip over its steepest gradient.", "layer's_C11_and_C12_N_per_m": {"r²SCAN+rVV10": [34.4, 9.2], "rev-vdW-DF2": [31.8, 8.2], "optB86b-vdW": [32.3, 8.3], "LDA": [33.8, 8.8]}, "shear_wall's_energy_eV_per_nm": {"r²SCAN+rVV10": 0.428, "rev-vdW-DF2": 0.435, "optB86b-vdW": 0.44, "LDA": 0.446}, "shear_wall's_width_nm": {"r²SCAN+rVV10": 3.55, "rev-vdW-DF2": 3.24, "optB86b-vdW": 3.25, "LDA": 3.27}, "tensile_wall's_energy_eV_per_nm": {"r²SCAN+rVV10": 0.707, "rev-vdW-DF2": 0.715, "optB86b-vdW": 0.723, "LDA": 0.733}, "tensile_wall's_width_nm": {"r²SCAN+rVV10": 5.86, "rev-vdW-DF2": 5.33, "optB86b-vdW": 5.34, "LDA": 5.38}}, "r²SCAN+rVV10_along_the_long_diagonal": {"shift_from_the_eclipsed_stacking_A": [0.0, 1.199, 2.398, 2.997, 3.597], "energy_meV_per_cell": [63.0, 40.1, 0.0, 7.75, 13.4], "spacing_A": [4.257, 3.992, 3.577, 3.669, 3.708], "potential's_step_mV": [0.0, 0.5, 4.0, 2.6, 0.0]}, "r²SCAN+rVV10_structure_in_the_first_hollow": {"cell_A": [[3.5967, -2.0765, 0.0], [3.5967, 2.0765, 0.0], [0.0, 0.0, 24.0]], "fractional_positions": {"I": "0.0000 0.0000 0.2865; 0.6667 0.6667 0.4255; 0.0000 0.0000 0.5745; 0.3333 0.3333 0.7135", "Mg": "0.3333 0.3333 0.3560; 0.6667 0.6667 0.6440"}}, "run_times": ["r²SCAN+rVV10 relaxation in VASP, 7 runs (3 to 6 atoms): 105 to 298 s each on 8 vCPUs (AMD EPYC).", "r²SCAN+rVV10 relaxation in VASP, 4 runs (6 atoms): 243 to 312 s each on 16 vCPUs (AMD EPYC, Intel Xeon).", "r²SCAN+rVV10 single point and bands in VASP (6 atoms): 155 s on 16 vCPUs (AMD EPYC).", "r²SCAN+rVV10 single points in VASP (6 atoms): 402 s on 8 vCPUs (AMD EPYC).", "rev-vdW-DF2 relaxation in VASP, 9 runs (3 to 6 atoms): 40 to 163 s each on 8 vCPUs (AMD EPYC).", "rev-vdW-DF2 single point and bands in VASP (6 atoms): 81 s on 8 vCPUs (Intel Xeon).", "rev-vdW-DF2 single point and bands with spin–orbit coupling in VASP (6 atoms): 251 s on 16 vCPUs (Intel Xeon).", "rev-vdW-DF2 single points in VASP (6 atoms): 151 s on 8 vCPUs (AMD EPYC).", "optB86b-vdW relaxation in VASP, 9 runs (3 to 6 atoms): 26 to 213 s each on 8 vCPUs (AMD EPYC).", "optB86b-vdW single point and bands in VASP (6 atoms): 103 s on 8 vCPUs (AMD EPYC).", "optB86b-vdW single points in VASP (6 atoms): 198 s on 8 vCPUs (AMD EPYC).", "LDA relaxation in VASP, 9 runs (3 to 6 atoms): 17 to 237 s each on 8 vCPUs (AMD EPYC, Intel Xeon).", "LDA single point and bands in VASP (6 atoms): 109 s on 8 vCPUs (AMD EPYC).", "LDA single points in VASP (6 atoms): 122 s on 8 vCPUs (AMD EPYC).", "HSE06-D3(BJ) single point in VASP, 3 runs (6 atoms): 129 to 219 s each on 32 vCPUs (AMD EPYC, Intel Xeon).", "r²SCAN+rVV10 single points with spin in VASP (6 atoms): 287 s on 8 vCPUs (AMD EPYC).", "r²SCAN+rVV10 single points of the layers, together and alone, in VASP (6 atoms): 162 s on 8 vCPUs (AMD EPYC)."]}